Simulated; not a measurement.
{"formula": "HgAl2Se4", "space_group": "I-4", "property": "elastic stiffness", "method": {"name": "r²SCAN, from the stresses under strains of about 1% with the atoms relaxed, at 0 K", "program": "dft", "known_error": "In our tests of r²SCAN on semiconductors and insulators without moments, the bulk modulus was typically 6% from the measured one (167 crystals), and the shear modulus 4%, mostly too high (57)."}, "notes": ["The constants are the independent ones, in Voigt's notation, with x along a and y in the plane of a and b.", "The first three moduli are a polycrystal's, as Hill's means of Reuss's and Voigt's bounds, and they give the sound speeds and the Debye temperature. The hydrostatic bulk modulus is a single crystal's, in the limit of zero pressure. The minimum conductivity is Cahill's estimate of what vibrations alone would carry in the same solid fully disordered, at high temperature, and isn't the crystal's.", "An elastically stable crystal can still have unstable vibrations.", "The values leave out spin–orbit coupling.", "The remaining notes are on the crystal's structure and ground state.", "The gap in r²SCAN is typically 20 to 30% too narrow, by our tests.", "With spin–orbit coupling a gap in r²SCAN is usually too narrow, so it needn't be nearer the real one than the gap without."], "caution": "The crystal's structure or ground state is in some doubt; see the notes after the results.", "structure": {"cell": {"a": 5.811, "c": 10.819}, "sites": [["Hg", "2a", 0, 0, 0], ["Al", "2b", 0, 0, 0.5], ["Al", "2c", 0, 0.5, 0.25], ["Se", "8g", 0.2279, 0.2307, 0.6377]], "relaxed_in": "r²SCAN", "starting_structure": "a measured one from the Crystallography Open Database"}, "values": {"bulk_modulus_GPa": 38.3, "shear_modulus_GPa": 21.1, "young_modulus_GPa": 53.4, "poisson_ratio": 0.27, "elastically_stable": true, "elastic_constants_GPa": {"C11": 55.9, "C12": 24.7, "C13": 32.1, "C33": 56.3, "C44": 30.5, "C66": 27.1, "C16": 0.9}, "density_g_per_cm3": 5.19, "hydrostatic_bulk_modulus_GPa": 38.2, "bulk_modulus_bounds_GPa": [38.2, 38.4], "shear_modulus_bounds_GPa": [19.3, 22.9], "universal_anisotropy_index": 0.95, "bulk_over_shear_modulus": 1.82, "young_moduli_along_x_y_z_GPa": [36.5, 36.5, 30.7], "linear_compressibilities_along_x_y_z_per_TPa": [9.77, 9.77, 6.62], "longitudinal_sound_speed_km_per_s": 3.58, "transverse_sound_speed_km_per_s": 2.02, "mean_sound_speed_km_per_s": 2.24, "debye_temperature_K": 225, "minimum_lattice_thermal_conductivity_W_per_m_K": 0.48}, "measured": ["Measured: bulk modulus 66 GPa (defect chalcopyrite, second-order Birch-Murnaghan fit, high-pressure X-ray diffraction).", "Measured: bulk modulus 66 GPa (defect chalcopyrite).", "Measured on HgAl2Se4 (spinel, Fd-3m): density 6.06 g/cm³ (metastable high-pressure phase, X-ray density)."], "ground_state": {"method": "r²SCAN", "program": "dft", "energy_above_hull_meV_per_atom": 0, "magnetic_order": "none"}, "notes_on_the_results": {"notes": ["The remaining notes are on the crystal's structure and ground state.", "Learned potentials relaxed some other structures of this formula and put them higher, and DFT didn't calculate them, so one may still be lower."]}, "run_times": {"this_property": ["r²SCAN relaxation in a fixed cell for the elastic constants, 4 runs (7 atoms, 5×5×5 k-mesh): from 10 s (4 steps) to 28 s (5 steps) on 16 vCPUs (AMD EPYC), summing to 70 s.", "r²SCAN relaxation in a fixed cell for the elastic constants (7 atoms, 5×5×5 k-mesh, 1 step): 13 s on 4 vCPUs (AMD EPYC).", "Together these used 20 vCPU-minutes."]}}